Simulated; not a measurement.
{"formula": "NaGeAsSe3", "space_group": "P2_1/m", "property": "refractive index and optical absorption", "method": {"name": "r²SCAN+rVV10 by independent particles, moved to HSE06's gap, without excitons, local fields, phonons or spin–orbit coupling", "program": "dft", "known_error": "In our tests on 54 crystals with direct gaps over 1.2 eV, it missed the refractive index measured below the gap by 3% on average, while Abbe numbers were about a quarter too high, and absorption near the edge was often only half the measured."}, "notes": ["Local fields would lower the index and the absorption most for light polarised perpendicular to its layers. In our tests on four layered semiconductors, that index less the one within the layers was 0.2 to 0.6 too high, so a large birefringence may be half the real one, and a small one many times too small or of the wrong sign.", "The onsets share the error of HSE06's gap. In our tests on 150 semiconductors to which it gave 1 to 4 eV, HSE06 missed the measured gap by 0.3 eV on average, and was up to about 1 eV too narrow in ionic ones.", "Coordinates of k are in the reciprocal axes of the conventional cell."], "caution": "The crystal's structure or ground state is in some doubt; see the notes after the results.", "structure": {"cell": {"a": 6.975, "b": 3.847, "c": 10.969, "beta": 100.49}, "sites": [["Na", "2e", 0.0417, 0.25, 0.1689], ["Ge", "2e", 0.3852, 0.25, 0.5576], ["As", "2e", 0.5432, 0.25, 0.1512], ["Se", "2e", 0.2609, 0.25, 0.949], ["Se", "2e", 0.6482, 0.25, 0.7465], ["Se", "2e", 0.808, 0.25, 0.3679]], "relaxed_in": "r²SCAN+rVV10", "starting_structure": "a calculated one from the Alexandria database"}, "values": {"refractive_index_at_long_wavelengths": 3.59, "electronic_permittivity": 12.9, "refractive_index_at_589_nm": 4.5, "refractive_index_at_589_nm_by_polarisation": {"perpendicular to the bc plane": 3.62, "along c": 4.52, "along b": 5.23}, "birefringence_at_long_wavelengths": 0.781, "birefringence_at_589_nm": 1.604, "abbe_number": null, "onset_of_direct_absorption_at_1_per_μm_eV": 1.43, "onset_above_band_gap_eV": 0.21, "onset_of_direct_absorption_at_10_per_μm_eV": 1.76, "direct_absorption_at_589_nm_per_μm": 19, "efficiency_of_an_ideal_solar_cell_0.5_μm_thick_by_direct_absorption_percent": 26.4}, "ground_state": {"method": "r²SCAN+rVV10", "program": "dft", "energy_above_hull_meV_per_atom": 96, "magnetic_order": "none"}, "notes_on_the_results": {"notes": ["Every transition is moved up by 0.28 eV, which makes the least direct gap 1.39 eV, as in HSE06. The band gap in HSE06 is 1.21 eV, and without phonons nothing is absorbed between the two.", "The transition across r²SCAN+rVV10's least direct gap, at a point near k = (0.18, 0, 0.14), is allowed: its Kane energy 2|p|²/m is 1.73 eV, as a mean over polarisations.", "Some polarisation reaches 1 per μm at 1.39 eV, and at 1.72 eV all of them do, a spread of 0.34 eV. The first polarisation lies at 23° from c and the last at 32° from a, 88° apart.", "Up to 8 eV, the mean ε₂, smoothed by 0.1 eV, has peaks of 14 at 2.5 eV and 20 at 3.8 eV.", "Light of 589 nm lies above the direct gap, so the index there is the real part of a complex one, which we haven't tested and which can change fast with the wavelength. The mean index doesn't rise from 656 nm to 486, where it is 4.47 and 4.06, so it has no Abbe number.", "Sunlight (AM1.5G) offers 39.3 mA/cm² above the band gap of 1.21 eV, of which a film 500 nm thick on a mirror, with no reflection at its front, absorbs 31.4 by direct transitions. With only the radiative loss of a perfect absorber with that gap, a film's efficiency would be 26.4%.", "The remaining notes are on the crystal's structure and ground state.", "At its size, the gap in r²SCAN+rVV10 is typically 20 to 40% too narrow, by our tests, and can be under half the real one."]}, "run_times": {"this_property": ["HSE06 single point with band energies (12 atoms, 70 k-points, bands at 7 k-points): 53 s on 16 vCPUs (Intel Xeon).", "r²SCAN+rVV10 single point with independent-particle optics (12 atoms, 60 k-points, 30-point k-mesh for the optics, 140 bands, k·p interpolation between the k-points): 78 s on 4 vCPUs (Intel Xeon).", "r²SCAN+rVV10 single point with independent-particle optics (12 atoms, 60 k-points, 1 k-point for the optics, 19 empty bands): 39 s on 4 vCPUs (Intel Xeon).", "Together these used 22 vCPU-minutes."]}}